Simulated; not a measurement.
{"formula": "SrIn2TiF8", "space_group": "P2/m", "property": "relaxed structure and formation energy", "method": {"name": "r²SCAN+U+rVV10 (U = 1.4 eV on Ti)", "program": "dft", "known_error": "On oxides and halides with a U in our tests, it missed measured formation enthalpies by 0.03 eV per atom and volumes by 2% on average; but in 131 F-rich crystals, r²SCAN+rVV10, mostly without a U, made every volume smaller than the measured one, by 6% on average. Its competing phases and elements may have used any of our builds. Put on one zero, their energies agreed within 0.13 meV per atom in nine of ten, but about one magnetic run in fifty ended in another state."}, "notes": ["The hull is built from a list of measured and predicted phases of these elements, in the same method. Most of those were relaxed by a learned potential and then loosely by DFT, which in a few left the potential's cell as it was.", "The energies of the metals with a U, and of O₂, F₂ and Cl₂, each have a shift that is fitted to measured formation enthalpies.", "In our tests on fluorides of Cr and Co, the method favoured the metal's higher valence by about 0.2 eV per metal atom, which bears on the energy above the hull.", "A label such as F1 counts that element's sites, in the structure's order.", "Our list of phases has no other structure of this formula, so none was compared.", "In our tests on five chlorides and bromides, the gap in r²SCAN with a U was up to 1.5 eV too narrow. We have tested no fluoride, whose gap may be several eV too narrow."], "structure": {"cell": {"a": 4.404, "b": 7.228, "c": 6.356, "beta": 94.03}, "sites": [["Sr", "1a", 0, 0, 0], ["In", "2l", 0.5, 0.2577, 0.5], ["Ti", "1b", 0, 0.5, 0], ["F", "2m", 0.4625, 0, 0.2362], ["F", "2n", 0.358, 0.5, 0.1664], ["F", "4o", 0.119, 0.3024, 0.8245]], "relaxed_in": "r²SCAN+U+rVV10 (U = 1.4 eV on Ti)", "before_relaxation": {"source": "a calculated one from the Alexandria database", "space_group": "P2/m", "cell": {"a": 4.897, "b": 7.23, "c": 6.447, "beta": 93.35}, "sites": [["Sr", "1a", 0, 0, 0], ["In", "2l", 0.5, 0.2601, 0.5], ["Ti", "1b", 0, 0.5, 0], ["F", "2m", 0.3814, 0, 0.2562], ["F", "2n", 0.3241, 0.5, 0.1628], ["F", "4o", 0.1252, 0.3021, 0.8282]]}}, "values": {"formation_energy_eV_per_atom": -3.112, "energy_above_hull_meV_per_atom": 143, "band_gap_eV": 1.35, "gap_is_direct": false, "least_direct_gap_eV": 1.48, "density_g_per_cm3": 4.25, "volume_Å3_per_atom": 16.82, "magnetic_order": "none", "dimensions_of_bonding": 3, "is_polar": false, "nearest_neighbours_Å": {"Ti–F": 1.84, "Sr–F": 2.44, "In–F": 2.5}, "neighbours": {"Sr": "8 F (2 at 2.44, 4 at 2.53 and 2 at 2.89 Å)", "In": "6 F (2 at 2.50, 2 at 2.77 and 2 at 2.79 Å) [2 more F at 3.32 Å]", "Ti": "6 F (2 at 1.84 and 4 at 1.91 Å) [TiF₆ octahedron, angles 83 to 97°]", "F1": "2 Sr at 2.44 and 2.89 Å and 2 In at 2.50 Å", "F2": "1 Ti at 1.84 Å and 2 In at 2.79 Å", "F3": "1 Ti at 1.91 Å, 1 Sr at 2.53 Å and 1 In at 2.77 Å"}, "shortest_distances_of_other_pairs_Å": {"In–In": 3.5, "Sr–Ti": 3.61}, "lowest_mixture_of_other_formulas": [{"formula": "TiF3", "space_group": "C2/c", "share_of_atoms": 0.333, "formation_energy_eV_per_atom": -3.678, "structure_is_from": "the Materials Project"}, {"formula": "SrIn2F8", "space_group": "C2/m", "share_of_atoms": 0.306, "formation_energy_eV_per_atom": -3.249, "structure_is_by_analogy": true}, {"formula": "Sr2InF7", "space_group": "P2_1/c", "share_of_atoms": 0.278, "formation_energy_eV_per_atom": -3.733, "structure_is_from": "the Materials Project"}, {"formula": "In", "share_of_atoms": 0.083}], "energy_above_that_mixture_meV_per_atom": 143}, "notes_on_the_results": {"notes": ["DFT reaches this structure both by itself and after a learned potential has taken the relaxation's first steps. No distortion of lower symmetry was looked for, except any that an order of spins or orbitals brings, so the crystal may be unstable against one.", "Through its 8 F, Sr shares edges with 2 Sr, 4 In and 2 Ti, and corners with 4 In. Through its 6 F, In shares edges with 2 Sr and 2 In, and corners with 2 Sr and 4 Ti. Through its 6 F, Ti shares edges with 2 Sr, and corners with 8 In.", "The crystal's strongest bonds, judged by their lengths, formed layers before its relaxation, and now form a three-dimensional network. A bond that joins them, Sr–F, has shortened from 3.53 to 2.89 Å.", "The formation energy is relative to fcc Sr (ferromagnetic in r²SCAN+rVV10, unlike the real metal; the moments lower that metal by about 8 meV per Sr atom), fcc In, Ti's fitted energy and F₂'s fitted energy.", "No moments survive from a start with parallel spins.", "Occupations of the d shells' natural orbitals, out of 1 for each spin, with U = 1.4 eV on Ti: Ti, 0.27, 0.25, 0.17, 0.16, 0.13 in both spins.", "The band gap is indirect, from the zone-boundary point k = (0.5, 0, −0.5) to the zone-boundary point k = (0.5, 0, 0). The least direct gap lies at the zone-boundary point k = (0.5, 0, 0). Here k is in the reciprocal axes of the conventional cell."]}, "run_times": {"relaxation_and_ground_state": ["The learned potential PET-MAD, first guess at the structure, which DFT may not use (12 atoms): 12 s on 4 vCPUs (AMD EPYC).", "r²SCAN+U+rVV10 single point, 2 runs (12 atoms, spin-polarised): 14 s (40 k-points) and 15 s (48 k-points) on 4 vCPUs (AMD EPYC).", "r²SCAN+U+rVV10 relaxation, 4 runs (12 atoms): from 9 s (36 k-points, 5 steps) to 13 s (200 k-points, 2 steps) on 16 vCPUs (AMD EPYC), summing to 42 s.", "r²SCAN+U+rVV10 single point with band energies, 2 runs (12 atoms, 200 k-points): 8 s (bands at 21 k-points) and 11 s (bands at 124 k-points) on 16 vCPUs (AMD EPYC).", "Together these used 19 vCPU-minutes."]}}